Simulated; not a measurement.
{"formula": "Tl2Ba2CaCu2O8", "space_group": "I4/mmm", "property": "the elastic constants, and the bulk, shear and Young's moduli, in a hybrid", "method": {"name": "small strains in a hybrid, starting from the crystal as relaxed in HSEsol", "program": "dft", "run_in": "HSEsol", "as_run": ["The DFT code strained the relaxed crystal in HSEsol. Its stresses aren't corrected for its coarse k-mesh, since we make no such correction for a magnetic insulator."], "in_general": "The crystal is strained slightly along each independent direction, in the hybrid that relaxed it and its own magnetic order. Each cell's atoms are relaxed on a coarse k-mesh, and r²SCAN's change of stress on a fine one corrects for that, except in a magnetic or correlated insulator, or where a strain nearly closes r²SCAN's gap. The moduli are Hill's means at 0 K. The DFT code relaxes the crystal and each strained cell's atoms, and gives the stresses. Our own scripts combine them and fit the constants."}, "notes": ["The DFT code strained the relaxed crystal in HSEsol. Its stresses aren't corrected for its coarse k-mesh, since we make no such correction for a magnetic insulator."], "structure": {"cell": {"a": 3.818, "c": 29.629}, "sites": [["Tl", "4e", 0, 0, 0.2879], ["Ba", "4e", 0, 0, 0.1157], ["Ca", "2a", 0, 0, 0], ["Cu", "4e", 0, 0, 0.4489], ["O", "4e", 0, 0, 0.2203], ["O", "4e", 0, 0, 0.3538], ["O", "8g", 0, 0.5, 0.0522]], "relaxed_in": "HSEsol", "starting_structure": "a calculated one from the Materials Project"}, "values": {"bulk_modulus_in_GPa": 103, "shear_modulus_in_GPa": 53, "Young's_modulus_in_GPa": 136}, "notes_on_the_results": {"notes": ["Elastic constants in GPa (atoms relaxed under strains of about 1%, x along a and y in the plane of a and b, averaged over magnetic domains): C₁₁ = 199, C₁₂ = 84.1, C₁₃ = 56.0, C₃₃ = 153, C₄₄ = 40.7, C₆₆ = 73.3.", "A polycrystal, by Hill's mean: bulk modulus 103 GPa, shear modulus 53.0 GPa, Young's modulus 136 GPa, Poisson's ratio 0.28."]}, "run_times": {"this_calculation": ["HSEsol relaxation in a fixed cell for the elastic constants, 7 runs (30 atoms, 20 k-points, spin-polarised): from 48 min (5 steps) to 1.9 h (8 steps) on 16 vCPUs (Intel Xeon), summing to 7.5 h."]}}